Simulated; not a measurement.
{"formula": "CuCo3(PO4)4", "space_group": "Pm", "property": "relaxed structure and formation energy", "method": {"name": "r²SCAN+U (U = 3 eV on Cu and 2.3 eV on Co)", "program": "dft", "known_error": "On oxides, oxysalts and halides of mono- and divalent Cu in our tests, each left out of the fit of its elements' energies, it missed measured formation enthalpies by 0.02 eV per atom on average. Its competing phases and elements may have used any of our builds. Put on one zero, their energies agreed within 0.13 meV per atom in nine of ten, but about one magnetic run in fifty ended in another state."}, "notes": ["A learned potential took the relaxation's first steps, and DFT finished it. No distortion of lower symmetry was looked for, except any that an order of spins or orbitals brings, so the crystal may be unstable against one.", "The hull is built from a list of measured and predicted phases of these elements, in the same method. Most of those were relaxed by a learned potential and then loosely by DFT, which in a few left the potential's cell as it was.", "The energies of the metals with a U, and of O₂, F₂ and Cl₂, each have a shift that is fitted to measured formation enthalpies.", "A label such as Co1 counts that element's sites, in the structure's order.", "The formation energy is relative to Cu's fitted energy, Co's fitted energy, black P (measured enthalpies usually start from red P or else from white P, which lies higher) and O₂'s fitted energy.", "Its gap is called direct or indirect in the zone of the magnetic cell, which is twice as large as the crystal's primitive cell and folds its bands.", "In our tests on oxides, the gap in r²SCAN with a U missed measured ones by 0.5 eV on average, and was about as often too wide as too narrow.", "r²SCAN+U can choose the wrong magnetic order, or give one to a crystal that really has none."], "caution": "Some of these results are doubtful; see the notes after them.", "structure": {"cell": {"a": 4.823, "b": 5.852, "c": 9.723, "beta": 92.43}, "sites": [["Cu", "1a", 0.0799, 0, -0.0218], ["Co", "1a", 0.3995, 0, 0.5075], ["Co", "1b", 0.5094, 0.5, 0.0693], ["Co", "1b", 0.9004, 0.5, 0.5495], ["P", "1a", 0.5441, 0, 0.1834], ["P", "1a", 0.8569, 0, 0.6801], ["P", "1b", 0.0276, 0.5, 0.8771], ["P", "1b", 0.325, 0.5, 0.376], ["O", "1a", 0.167, 0, 0.6561], ["O", "1a", 0.2276, 0, 0.1518], ["O", "1a", 0.5789, 0, 0.3409], ["O", "1a", 0.8225, 0, 0.8364], ["O", "1b", 0.0865, 0.5, 0.7238], ["O", "1b", 0.2647, 0.5, 0.2223], ["O", "1b", 0.6405, 0.5, 0.4046], ["O", "1b", 0.7229, 0.5, 0.901], ["O", "2c", 0.1946, 0.3019, 0.9514], ["O", "2c", 0.1831, 0.2953, 0.448], ["O", "2c", 0.6772, 0.2129, 0.1207], ["O", "2c", 0.6977, 0.2039, 0.6123]], "relaxed_in": "r²SCAN+U (U = 3 eV on Cu and 2.3 eV on Co)", "before_relaxation": {"source": "a calculated one from the Materials Project", "space_group": "Pm", "cell": {"a": 4.788, "b": 5.828, "c": 9.834, "beta": 90.24}, "sites": [["Cu", "1a", 0, 0, 0], ["Co", "1a", 0.3874, 0, 0.5008], ["Co", "1b", 0.4982, 0.5, 0.0612], ["Co", "1b", 0.8836, 0.5, 0.5596], ["P", "1a", 0.5178, 0, 0.183], ["P", "1a", 0.8569, 0, 0.6867], ["P", "1b", 0.0289, 0.5, 0.8786], ["P", "1b", 0.352, 0.5, 0.3732], ["O", "1a", 0.1725, 0, 0.6681], ["O", "1a", 0.1971, 0, 0.1694], ["O", "1a", 0.5995, 0, 0.3342], ["O", "1a", 0.7763, 0, 0.8375], ["O", "1b", 0.0978, 0.5, 0.7264], ["O", "1b", 0.2709, 0.5, 0.2223], ["O", "1b", 0.6683, 0.5, 0.3925], ["O", "1b", 0.7106, 0.5, 0.8959], ["O", "2c", 0.1827, 0.2964, 0.9522], ["O", "2c", 0.2063, 0.2935, 0.4501], ["O", "2c", 0.6603, 0.208, 0.1089], ["O", "2c", 0.7065, 0.2045, 0.6096]]}}, "values": {"formation_energy_eV_per_atom": -1.822, "energy_above_hull_meV_per_atom": 84, "band_gap_eV": 0.49, "gap_is_direct": false, "least_direct_gap_eV": 0.56, "density_g_per_cm3": 3.76, "volume_Å3_per_atom": 11.42, "magnetic_order": "antiferromagnetic", "kind_of_order_is_decided_in_this_method": false, "net_moment_μB_per_formula_unit": 0.0, "dimensions_of_bonding": 3, "is_polar": true, "nearest_neighbours_Å": {"P–O": 1.5, "Cu–O": 1.8, "Co–O": 1.85}, "neighbours": {"Cu": "4 O (1 at 1.80, 1 at 1.82 and 2 at 1.87 Å) [CuO₄, with angles of 91, 95, 141 and 160°]", "Co1, Co2 and Co3": "6 O at 1.85 to 2.19 Å [CoO₆ octahedron, uneven bonds, angles 64 to 122°]", "P1, P2, P3 and P4": "4 O at 1.50 to 1.57 Å", "O1, O3, O5, O6, O7, O8 and O11": "1 P at 1.50 to 1.54 Å and 1 Co at 1.85 to 1.97 Å (P–O–Co 129 to 146°)", "O2 and O4": "1 P at 1.54 Å and 1 Cu at 1.80 to 1.82 Å (P–O–Cu 122 to 131°)", "O9": "1 P at 1.57 Å, 1 Cu at 1.87 Å (P–O–Cu 128°) and 1 Co at 2.19 Å", "O10 and O12": "1 P at 1.55 to 1.56 Å and 2 Co at 2.09 to 2.10 Å"}, "shortest_distances_of_other_pairs_Å": {"Cu–Co": 3.67, "Co–Co": 3.81}, "lowest_mixture_of_other_formulas": [{"formula": "Co2P2O7", "space_group": "P2_1/c", "share_of_atoms": 0.688, "formation_energy_eV_per_atom": -2.133, "structure_is_from": "the Materials Project"}, {"formula": "Cu2P2O7", "space_group": "C2/c", "share_of_atoms": 0.229, "formation_energy_eV_per_atom": -1.918, "structure_is_from": "the Materials Project"}, {"formula": "O2", "share_of_atoms": 0.083}], "energy_above_that_mixture_meV_per_atom": 84}, "notes_on_the_results": {"notes": ["The crystal's relaxation moved far from the starting structure.", "Through its 4 O, Cu shares corners with 2 Co and 4 P. Through their 6 O, Co1 and Co3 each share an edge with 1 P, and corners with 4 Co (Co–O–Co 130 to 132°) and 4 P. Through its 6 O, Co2 shares an edge with 1 P, and corners with 2 Cu and 4 P. Through its 4 O, each P shares an edge with 0 to 1 Co, and corners with 0 to 2 Cu and 2 to 4 Co.", "Without a learned potential's first steps, DFT ends in a similar structure, which isn't clearly lower.", "No other structure of this formula was found to lie lower.", "In its magnetic order, a distortion shifts atoms by up to 0.01 Å, which is averaged out in the structure that is given.", "Occupations of the d shells' natural orbitals, out of 1 for each spin, with U = 2.3 eV on Co and 3 eV on Cu: Cu, majority 0.99 × 4, 0.62 and minority 0.99 × 4, 0.61; Co1, majority 1.00 × 3, 0.99 × 2 and minority 1.00, 0.31, 0.20, 0.19, 0.15; Co2, majority 1.00 × 2, 0.99 × 3 and minority 1.00, 0.34, 0.25, 0.14, 0.13; Co3, majority 1.00 × 3, 0.99 × 2 and minority 1.00, 0.31, 0.20, 0.19, 0.18.", "The electrons with a U may settle in several states, and this is the lowest that a search found in this cell."]}, "run_times": {"relaxation_and_ground_state": ["The learned potential PET-OMat, first guess at the structure, which DFT may not use (24 atoms): 15 s on 4 vCPUs (AMD EPYC).", "r²SCAN+U single point, 7 runs (24 atoms): from 27 s (72 k-points, light settings) to 2.2 min (36 k-points, spin-polarised) on 4 vCPUs (AMD EPYC), summing to 6.2 min.", "r²SCAN+U single point, 32 runs (spin-polarised): from 14 s (48 atoms, 12 k-points, light settings) to 2.5 min (48 atoms, 96 k-points) on 16 vCPUs (AMD EPYC), summing to 19 min.", "r²SCAN+U search for the lowest filling of the orbitals, 2 runs (24 atoms, 12 k-points, spin-polarised, light settings): 4.6 to 5.4 min each on 4 vCPUs (AMD EPYC).", "r²SCAN+U search for the lowest filling of the orbitals, 2 runs (48 atoms, 8 k-points, spin-polarised, light settings): 32 to 49 s each on 16 vCPUs (AMD EPYC).", "r²SCAN+U relaxation, 9 runs: from 27 s (24 atoms, 72 k-points, 8 steps) to 5.3 min (48 atoms, 36 k-points, spin-polarised, 17 steps) on 16 vCPUs (AMD EPYC), summing to 16 min.", "r²SCAN+U single point, 34 runs (spin-polarised): from 50 s (48 atoms, 12 k-points, light settings) to 14 min (48 atoms, 40 k-points, light settings) on 16 vCPUs (AMD EPYC), summing to 3.8 h.", "r²SCAN+U single point (24 atoms, 36 k-points, spin-polarised): 5.6 min on 4 vCPUs (AMD EPYC).", "r²SCAN+U single point with band energies, 2 runs (48 atoms, 96 k-points, spin-polarised): 2.8 min (bands at 62 k-points) and 5.8 min (bands at 180 k-points) on 16 vCPUs (AMD EPYC).", "Together these used 74 vCPU-hours."]}}